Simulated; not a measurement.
{"material": "amorphous SiO₂/largely crystalline HfO₂ with an oxide layer of 50% P and 50% Tc", "family": "dipole layers between amorphous silica and largely crystalline hafnia", "design": {"dopant": "P", "codopant": "Tc", "share": 50}, "added_cations_1e14_per_cm2": {"P": 3.63, "Tc": 3.63}, "method": "Learned potentials made this structure. NEP89 quenched the two films, and PET-MAD relaxed them, and then, with every mass set to 25 u, melted the middle of the stack at 5000 K, held it at 3200 K for 4.5 ps, cooled it to 1400 K in 9 ps and then to 100 K, and relaxed it. r²SCAN at 500 eV (PAW, Γ point, dipole correction) then relaxed it for up to 12 steps, towards 0.12 eV/Å. Atoms tagged 0 stayed where the potentials put them, and those tagged 2 moved as one body. The undoped stacks' and crystalline oxides' values were calculated beforehand in the DFT code, with the same PAW files. A threshold shift is the vacuum step of a blank, which is the same stack with a layer of HfO₂, less this stack's. In trials with P alone, no chain of bonds joined the silica to the hafnia in 3 of 16 cells. The shift of such a cell is that of two separate faces with the oxide between them, and not of a bonded gate stack. In trials with Tc alone, no chain of bonds joined the silica to the hafnia in 8 of 11 cells. The shift of such a cell is that of two separate faces with the oxide between them, and not of a bonded gate stack.", "check_against_measurements": "This method missed its check: for six elements, differences between mean shifts were 0.32 V off, where 0.25 was allowed and predicting no change gives 0.44. That supports a large change's direction, and not its size. The other quantities are unchecked. No measured shift was compared for P. No measured shift was compared for Tc.", "limits": "There is no silicon channel, gate metal or fixed charge, and the layer was put at the interface by hand. The potentials have no explicit long-range electrostatics. PET-MAD's energies favour large dipoles more than r²SCAN's do, so it probably exaggerates differences between layers. The slab's free faces can set its gap. The melt's height is fixed by an assumed volume for each oxide, which the added thickness mostly repeats.", "note": "This is one small glass. Its step scatters from glass to glass by 0.6 to 1.2 V, depending on the layer, so only the mean of many is a prediction. A state's shares are as the DFT code divides it among the atoms, and another division would give other shares.", "zero_of_the_shifts": "The blank only adds HfO₂ to HfO₂, which should shift nothing, yet its vacuum step lies 0.26 ± 0.05 V from that of the stack with no layer, for an unknown cause. So the zero of these shifts is unsure by about that much, and those from the blank were mostly more negative than the measured ones.", "left_out_of_the_mean_because": "the gap was under 0.2 eV", "r2SCAN": {"vacuum_step_hafnia_less_silica_eV": -1.299, "slab_gap_eV": 0.085, "highest_filled_state_shares": {"Si": 0.0, "O": 0.95, "Hf": 0.01, "Tc": 0.0, "P": 0.04}, "lowest_empty_state_shares": {"Si": 0.0, "O": 0.47, "Hf": 0.03, "Tc": 0.5, "P": 0.0}, "threshold_shift_V": 0.678, "largest_force_left_eV_per_angstrom": 0.068, "dopants": {"P": {"effective_coordination_number": 3.96, "oxygen_bond_angstrom": 1.537, "share_of_its_oxygens_on_Si": 0.06, "share_of_its_oxygens_on_Hf": 0.81}, "Tc": {"effective_coordination_number": 4.21, "oxygen_bond_angstrom": 1.761, "share_of_its_oxygens_on_Si": 0.05, "share_of_its_oxygens_on_Hf": 0.53}}, "Si_O_Si_bridges": 47, "oxygens_on_one_Si": 2, "O_O_bonds": 0}, "structure_from_the_learned_potentials": {"cell_angstrom": [10.5, 10.5, 32.0], "elements": "Si O O Si Si O O O O Si O O O Si O Si O Si O O O O Si O Si Si Si Si O O Si O O O Si Si Si Si O O O O Si O O O Si O O O O O O O O Si O O O O O O O O O Si O Si O Si O Si O O O Hf O O Hf O Hf Hf Hf O O Hf Hf O Hf O O O Hf O Hf O O O O O Hf Hf O O Hf O Hf O O O O O O Hf Hf O O Hf O O O O O Hf O Hf O O O Hf O Hf O O O Hf Hf O O Hf O O O O O O Tc O Tc O P O O P O O O O Tc O O Tc O P O O O O O O O O O O P O", "tags": "01111010111010101101110001110011001101001000010100111111110111100010000121221121212121122221121111212221221111211112212212112222221221121211212111111111111111111111111111111111", "positions_angstrom": [[6.169, 8.598, 8.755], [0.626, 0.207, 11.716], [9.738, 3.17, 10.047], [9.797, 10.015, 11.147], [7.404, 6.189, 11.925], [3.147, 6.063, 6.996], [3.267, 5.658, 11.232], [7.966, 6.501, 6.252], [5.347, 8.352, 10.13], [7.607, 8.912, 13.085], [3.532, 8.536, 20.846], [3.481, 0.656, 8.416], [5.872, 5.671, 11.958], [1.668, 5.991, 7.686], [6.357, 9.54, 12.282], [1.436, 3.488, 6.387], [1.965, 9.598, 13.591], [1.724, 0.524, 12.861], [7.749, 8.847, 8.946], [1.437, 4.557, 14.226], [5.058, 0.522, 10.499], [1.664, 7.604, 11.706], [9.06, 3.06, 6.732], [9.16, 4.525, 7.377], [2.323, 1.757, 8.603], [9.81, 4.228, 11.303], [4.434, 4.956, 12.153], [1.812, 6.276, 10.769], [2.502, 4.258, 5.374], [5.231, 5.897, 5.596], [8.755, 7.831, 9.646], [8.396, 4.926, 11.719], [0.892, 1.212, 9.125], [1.892, 6.64, 9.166], [5.103, 9.514, 11.262], [1.083, 3.269, 13.313], [6.396, 6.218, 6.74], [2.58, 8.252, 12.897], [6.425, 4.864, 7.677], [9.197, 1.808, 7.766], [7.613, 7.268, 13.148], [5.918, 7.503, 7.595], [6.14, 3.351, 7.1], [2.119, 2.193, 7.051], [5.834, 2.175, 8.169], [2.992, 2.698, 9.751], [3.899, 4.96, 6.023], [3.042, 1.083, 12.048], [10.445, 3.09, 5.792], [4.702, 3.563, 6.351], [2.627, 7.099, 14.074], [2.047, 3.402, 12.025], [0.464, 5.36, 10.98], [10.109, 3.427, 12.688], [3.907, 8.85, 12.159], [3.238, 2.55, 11.361], [4.589, 3.387, 11.7], [9.103, 0.62, 10.169], [7.493, 2.953, 6.217], [4.009, 4.985, 13.734], [7.762, 7.104, 10.664], [9.999, 8.656, 10.256], [1.263, 1.738, 13.859], [9.209, 6.753, 8.584], [0.376, 6.528, 6.765], [5.028, 0.92, 8.834], [8.919, 9.538, 12.396], [9.854, 1.72, 9.248], [5.696, 10.062, 8.334], [9.309, 6.097, 7.135], [1.32, 4.409, 7.746], [2.71, 5.526, 14.561], [7.373, 10.13, 24.809], [0.307, 6.077, 20.357], [2.119, 2.395, 26.574], [5.623, 3.766, 25.099], [0.212, 6.031, 17.408], [4.483, 6.465, 20.654], [3.875, 6.35, 26.202], [2.218, 0.982, 22.702], [2.123, 3.765, 25.101], [9.245, 10.124, 20.818], [9.122, 9.016, 25.101], [5.582, 3.546, 22.991], [5.625, 5.204, 26.625], [7.22, 1.987, 22.534], [0.439, 7.481, 22.484], [7.371, 7.604, 24.617], [0.375, 6.351, 26.202], [0.37, 7.603, 24.617], [9.122, 7.646, 26.575], [0.462, 8.865, 21.038], [4.609, 7.814, 19.059], [5.624, 10.454, 26.624], [6.205, 3.035, 17.699], [6.737, 0.739, 20.854], [7.899, 8.67, 20.84], [2.152, 6.297, 22.115], [2.12, 7.644, 26.577], [3.791, 8.937, 17.387], [2.122, 9.015, 25.103], [7.374, 6.351, 26.201], [3.867, 7.603, 24.618], [8.978, 0.972, 22.343], [0.373, 1.102, 26.199], [0.373, 10.129, 24.811], [0.33, 2.189, 22.443], [2.306, 8.704, 22.943], [7.106, 5.92, 21.67], [7.327, 3.437, 21.113], [0.369, 2.353, 24.615], [4.232, 6.249, 17.84], [4.648, 5.951, 22.867], [8.919, 4.747, 21.245], [7.563, 7.68, 22.446], [9.123, 10.454, 26.625], [3.866, 2.353, 24.616], [2.131, 10.145, 21.189], [0.374, 4.88, 24.812], [2.123, 10.453, 26.625], [2.028, 3.546, 22.854], [5.62, 2.396, 26.57], [5.556, 8.405, 22.817], [2.05, 4.622, 20.957], [2.126, 5.203, 26.626], [3.873, 1.102, 26.2], [9.12, 2.396, 26.571], [3.873, 4.879, 24.811], [5.62, 7.646, 26.573], [9.123, 3.767, 25.099], [2.031, 7.618, 18.778], [7.374, 1.102, 26.198], [3.872, 10.129, 24.811], [9.144, 3.492, 22.969], [3.816, 3.586, 21.012], [5.622, 9.017, 25.1], [3.938, 2.101, 22.564], [7.368, 2.355, 24.614], [5.539, 1.057, 23.059], [5.571, 4.701, 21.306], [9.124, 5.204, 26.625], [9.252, 8.783, 23.036], [7.374, 4.882, 24.809], [0.26, 3.652, 20.966], [6.516, 7.037, 18.714], [9.358, 6.269, 22.511], [3.918, 7.447, 22.38], [1.157, 9.458, 16.605], [6.632, 10.468, 15.82], [6.247, 1.718, 16.165], [3.414, 4.998, 17.573], [5.428, 9.647, 19.47], [7.07, 4.955, 17.199], [9.088, 1.247, 17.756], [0.516, 0.872, 20.91], [2.444, 4.767, 18.755], [8.405, 5.478, 19.311], [9.816, 8.222, 18.652], [0.434, 6.974, 18.765], [3.018, 0.968, 16.568], [6.033, 4.606, 19.273], [2.482, 10.114, 17.392], [5.42, 1.633, 18.951], [7.061, 5.613, 18.577], [8.434, 0.468, 16.561], [4.291, 3.785, 17.297], [4.132, 0.738, 20.883], [2.205, 10.436, 19.101], [8.1, 2.442, 18.018], [7.669, 9.498, 14.596], [6.308, 9.454, 17.095], [2.728, 5.359, 16.191], [0.001, 1.602, 17.517], [8.905, 0.338, 19.021], [5.462, 0.549, 20.039], [5.263, 10.301, 14.846]]}, "structure_after_r2SCAN": {"cell_angstrom": [10.5, 10.5, 32.0], "elements": "Si O O Si Si O O O O Si O O O Si O Si O Si O O O O Si O Si Si Si Si O O Si O O O Si Si Si Si O O O O Si O O O Si O O O O O O O O Si O O O O O O O O O Si O Si O Si O Si O O O Hf O O Hf O Hf Hf Hf O O Hf Hf O Hf O O O Hf O Hf O O O O O Hf Hf O O Hf O Hf O O O O O O Hf Hf O O Hf O O O O O Hf O Hf O O O Hf O Hf O O O Hf Hf O O Hf O O O O O O Tc O Tc O P O O P O O O O Tc O O Tc O P O O O O O O O O O O P O", "tags": "01111010111010101101110001110011001101001000010100111111110111100010000121221121212121122221121111212221221111211112212212112222221221121211212111111111111111111111111111111111", "positions_angstrom": [[6.169, 8.598, 8.755], [0.609, 0.277, 11.691], [9.765, 3.174, 10.051], [9.822, 10.029, 11.098], [7.429, 6.208, 11.91], [3.147, 6.063, 6.996], [3.257, 5.726, 11.231], [7.966, 6.501, 6.252], [5.371, 8.351, 10.137], [7.65, 8.894, 13.042], [3.755, 9.017, 20.313], [3.481, 0.656, 8.416], [5.885, 5.731, 11.877], [1.668, 5.991, 7.686], [6.391, 9.536, 12.272], [1.436, 3.488, 6.387], [1.975, 9.675, 13.532], [1.721, 0.602, 12.816], [7.749, 8.847, 8.946], [1.51, 4.619, 14.217], [5.089, 0.539, 10.492], [1.651, 7.691, 11.637], [9.06, 3.06, 6.732], [9.16, 4.525, 7.377], [2.323, 1.757, 8.603], [9.817, 4.254, 11.29], [4.454, 5.021, 12.099], [1.797, 6.323, 10.762], [2.502, 4.258, 5.374], [5.231, 5.897, 5.596], [8.794, 7.864, 9.624], [8.381, 4.921, 11.677], [0.892, 1.212, 9.125], [1.892, 6.64, 9.166], [5.139, 9.537, 11.245], [1.107, 3.342, 13.303], [6.396, 6.218, 6.74], [2.574, 8.34, 12.815], [6.425, 4.864, 7.677], [9.197, 1.808, 7.766], [7.611, 7.258, 13.17], [5.918, 7.503, 7.595], [6.14, 3.351, 7.1], [2.119, 2.193, 7.051], [5.834, 2.175, 8.169], [2.987, 2.739, 9.717], [3.899, 4.96, 6.023], [3.034, 1.15, 11.995], [10.445, 3.09, 5.792], [4.702, 3.563, 6.351], [2.646, 7.182, 13.963], [2.044, 3.474, 11.993], [0.45, 5.412, 10.984], [10.127, 3.506, 12.701], [3.919, 8.919, 12.12], [3.228, 2.621, 11.327], [4.584, 3.452, 11.65], [9.08, 0.636, 10.163], [7.493, 2.953, 6.217], [4.068, 5.064, 13.69], [7.86, 7.168, 10.712], [10.058, 8.715, 10.154], [1.28, 1.806, 13.828], [9.209, 6.753, 8.584], [0.376, 6.528, 6.765], [5.028, 0.92, 8.834], [8.963, 9.473, 12.327], [9.854, 1.72, 9.248], [5.696, 10.062, 8.334], [9.309, 6.097, 7.135], [1.32, 4.409, 7.746], [2.758, 5.637, 14.467], [7.724, 10.76, 24.524], [0.518, 6.55, 20.131], [2.471, 3.025, 26.29], [5.975, 4.396, 24.814], [0.255, 6.197, 17.107], [5.031, 7.152, 20.254], [4.226, 6.98, 25.917], [2.547, 1.559, 22.397], [2.474, 4.395, 24.817], [9.537, 10.65, 20.662], [9.474, 9.646, 24.817], [5.943, 4.148, 22.697], [5.977, 5.834, 26.341], [7.543, 2.576, 22.279], [0.811, 8.044, 22.156], [7.723, 8.234, 24.333], [0.726, 6.981, 25.917], [0.722, 8.233, 24.333], [9.474, 8.276, 26.29], [0.769, 9.382, 20.697], [5.173, 8.392, 18.491], [5.976, 11.085, 26.34], [6.484, 3.386, 17.325], [7.074, 1.313, 20.609], [8.157, 9.195, 20.627], [2.51, 6.897, 21.702], [2.471, 8.275, 26.292], [3.879, 9.415, 17.184], [2.474, 9.645, 24.818], [7.726, 6.981, 25.916], [4.219, 8.233, 24.334], [9.302, 1.566, 22.143], [0.724, 1.732, 25.915], [0.724, 10.759, 24.527], [0.654, 2.729, 22.195], [2.703, 9.264, 22.547], [7.472, 6.463, 21.344], [7.683, 3.984, 20.824], [0.72, 2.983, 24.331], [4.424, 6.74, 17.596], [4.904, 6.541, 22.416], [9.285, 5.289, 20.975], [8.013, 8.154, 22.201], [9.474, 11.084, 26.34], [4.218, 2.983, 24.331], [2.428, 10.716, 20.849], [0.726, 5.51, 24.527], [2.475, 11.084, 26.341], [2.356, 4.135, 22.583], [5.972, 3.026, 26.286], [5.707, 9.011, 22.357], [2.33, 5.132, 20.68], [2.477, 5.833, 26.342], [4.225, 1.732, 25.915], [9.472, 3.026, 26.286], [4.225, 5.51, 24.527], [5.972, 8.276, 26.288], [9.475, 4.397, 24.815], [1.89, 8.024, 18.269], [7.725, 1.733, 25.913], [4.224, 10.759, 24.527], [9.495, 4.108, 22.696], [4.158, 4.173, 20.752], [5.974, 9.647, 24.816], [4.26, 2.68, 22.292], [7.72, 2.985, 24.33], [5.867, 1.646, 22.81], [5.947, 5.228, 20.962], [9.476, 5.835, 26.34], [9.63, 9.392, 22.72], [7.725, 5.512, 24.525], [0.582, 4.116, 20.683], [6.947, 7.398, 18.208], [9.69, 6.862, 22.274], [4.282, 8.064, 21.83], [1.246, 9.886, 16.351], [6.786, 10.649, 15.659], [6.423, 1.938, 15.944], [3.67, 5.43, 17.388], [5.789, 10.151, 19.302], [7.434, 5.251, 16.83], [9.31, 1.535, 17.467], [0.794, 1.381, 20.686], [2.747, 5.217, 18.602], [8.768, 5.851, 18.955], [9.718, 8.464, 18.224], [0.382, 7.269, 18.387], [3.107, 1.379, 16.181], [6.384, 5.042, 18.932], [2.56, 10.593, 17.097], [5.707, 2.112, 18.696], [7.437, 5.951, 18.184], [8.537, 0.632, 16.425], [4.582, 4.251, 17.095], [4.459, 1.253, 20.644], [2.391, 11.039, 18.795], [8.353, 2.752, 17.682], [7.766, 9.542, 14.539], [6.382, 9.618, 16.938], [2.838, 5.658, 16.091], [0.186, 1.872, 17.055], [9.254, 0.743, 18.808], [5.796, 1.074, 19.814], [5.419, 10.545, 14.678]]}, "run_times": ["melt and quench of 2 cells with the learned potential PET-MAD, 64 runs (176 atoms): 3,109 to 8,227 s each on 4 vCPUs (AMD EPYC, Intel Xeon).", "r²SCAN relaxation, 126 runs (176 atoms): 161 to 2,006 s each on 16 vCPUs (AMD EPYC, Intel Xeon).", "HSE06 single point, 3 runs (176 atoms): 823 to 1,023 s each on 16 vCPUs (AMD EPYC)."]}